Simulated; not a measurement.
{"material": "TaC on Cd₂SeTe(001)", "family": "semiconductors under one contact", "design": {"semiconductor": "Cd2SeTe", "face": "(001)", "contact": "TaC"}, "name": "TaC on Cd₂SeTe(001)", "semiconductor": "Cd2SeTe", "semiconductor_face": "(001)", "contact": "TaC", "contact_structure": "rock salt", "contact_space_group": "Fm-3m", "spin": "none, so any magnetic order is left out", "terminating_element": null, "segregated_element": null, "method": "Periodic cells of alternating semiconductor and contact, each with two interfaces and its own orientation of the contact, which takes the strain. The learned potential PET-MAD chose each cell's endings and arrangement. Our DFT code then relaxed all but the semiconductor's middle in r²SCAN (PAW, 480 eV). A barrier joins r²SCAN's Fermi level to the bulk's HSE06 band edges through the electrostatic potential in that middle, with spin–orbit coupling in the valence edge. It and the interface energy are means of the cell's two interfaces. The interface energy is against the bulk semiconductor and the strained contact, whose strain energy is the learned potential's, at the chemical potentials given, which are in the middle of any range that is left free, and against the pure element for any added atoms. That with no reservoir has each cell at the potentials that favour it least, of those that the two crystals allow with the difference between the two mixed elements held as given. A relaxation has settled once its forces are under 0.12 eV/Å and the next step promises under 0.03 eV, or once they are under 0.35 eV/Å and two steps have gained under 0.03 eV.", "check_against_measurements": {"summary": "The calculated electron barriers were compared with 84 published values, for cleanly laid metals and a few silicides on 16 semiconductors, and their difference between two semiconductors under one contact was 0.42 eV off (root mean square), or 0.38 eV without two partly finished cases. Diamond, SiC, GaN and ZnO were then set aside, as their barriers had been 0.6 to 1.2 eV off in separate checks of changing the contact, and on the other eleven it was 0.30 eV off, against 0.58 eV for predicting none, with barriers that were 0.16 eV too low on average, and nearly 0.4 eV on ZnS, ZnTe and CdTe. The difference between two contacts on one III–V crystal was worse than predicting none, and so was that between two nitrides or other such compounds on Si or Ge. On Ge, counting a later comparison, six of the seven contacts that were calculated under 0.35 eV measure 0.49 to 0.60. The ordered alloys, InAs, GaSb, AlSb, AlP, BP, BAs, BeTe, CdSe, the polar faces of CdS, compound contacts on any of these but Si and Ge, hole barriers, interface energies and the effect of changing the face are unchecked.", "properties": {"electron barrier": {"bar": "missed, with an error in a change of 0.42 eV, against a bar of 0.40 and 1.50 for predicting no change, once two partly finished cases are counted", "least_change_taken_as_resolved": "0.45 eV"}}, "failed": {"a barrier's change between two contacts on one III–V crystal": "an error in a change of 0.22 eV, against a bar of 0.40 and 0.17 for predicting no change", "a barrier's change between two nitrides or other such compounds on Si or Ge": "an error in a change of 0.36 eV, against a bar of 0.40 and 0.26 for predicting no change"}}, "notes": ["with one cell, the barrier is that of the arrangement found, and another search could give a different one", "every interface is clean and at 0 K; the search lets the outer 3 to 4 Å of each crystal mix, which for a reactive metal can take up most or all of the contact, as that may be only 11 Å thick", "the search is short and can miss the lowest arrangement, and the barriers have no image lowering or band bending", "the k-mesh is shifted to leave out the zone's centre, so states at a band's very edge aren't sampled; a negative barrier means that the Fermi level lies in the band, and its size is rough", "VASP supplied the band edges' small steps from the k-mesh to the true extrema, and the spin–orbit shift", "the two mixed elements' chemical potentials differ as the energies of formation of CdSe and CdTe do, or as nearly as the contact allows", "Cd₂SeTe is an ordered crystal, which stands for the alloy with equal parts", "a parent compound's calculated gap is 0.2 to 0.4 eV too narrow, so this crystal's is probably narrower than the real alloy's"], "caution": "Some of these results are doubtful; see the notes after them.", "electron_barrier_eV": -0.11, "hole_barrier_eV": 1.21, "hse06_band_gap_eV": 1.1, "interface_energy_J_per_m2": 1.02, "interface_energy_with_no_reservoir_J_per_m2": 1.93, "values_are": "means over the cells", "cells_without_a_result": 0, "barrier_standard_error_eV": 0.41, "barrier_standard_error_is": "from the difference between a cell's two interfaces", "chemical_potentials_against_the_elements_eV": {"Cd": -0.55, "Se": -0.95, "Te": -0.55, "Ta": -0.74, "C": -0.74}, "cells": [{"contact_face": "(100)", "contact_strains_percent": [0.9, 0.9], "area_angstrom2": 40.5, "formula": "C20Cd16Se11Ta24Te8", "electron_barrier_eV": -0.11, "hole_barrier_eV": 1.21, "interface_energy_J_per_m2": 1.02, "rough_electron_barriers_at_the_semiconductors_upper_and_lower_faces_from_the_field_in_its_middle_eV": [0.29, -0.52], "k_mesh": [4, 4, 1], "largest_force_eV_per_angstrom": 0.06, "relaxation_settled": true, "thickest_mixed_layer_angstrom": 0.0, "contact_atoms": 44, "contact_atoms_over_3.6_angstrom_from_the_semiconductors": 28, "structure_from_the_learned_potential": {"lattice_angstrom": [[4.5, 4.501, 0.0], [-4.5, 4.501, 0.0], [-2.926, 1.724, 40.448]], "species": ["C", "C", "C", "C", "Ta", "Ta", "Ta", "Ta", "Ta", "Ta", "C", "C", "Ta", "Ta", "Se", "Se", "Se", "Cd", "Cd", "Te", "Te", "Cd", "Cd", "Se", "Se", "Cd", "Cd", "Te", "Te", "Cd", "Cd", "Se", "Se", "Cd", "Cd", "Te", "Te", "Cd", "Cd", "Se", "Se", "Cd", "Cd", "Te", "Te", "Cd", "Cd", "Se", "Se", "C", "C", "Ta", "Ta", "Ta", "Ta", "Ta", "Ta", "Ta", "Ta", "C", "C", "C", "C", "Ta", "Ta", "Ta", "Ta", "C", "C", "C", "C", "Ta", "Ta", "Ta", "Ta", "C", "C", "C", "C"], "cartesian_positions_angstrom": [[-1.125, 3.379, -18.733], [1.125, 1.13, -18.73], [1.132, 5.622, -18.691], [3.367, 3.388, -18.69], [1.156, 3.404, -18.815], [3.345, 5.607, -18.812], [-1.095, 5.655, -18.801], [1.096, 7.858, -18.799], [1.066, 1.188, -16.661], [-1.066, 3.326, -16.661], [1.084, 3.329, -16.56], [-1.082, 1.185, -16.557], [1.193, 5.538, -16.53], [3.306, 3.478, -16.528], [-1.188, 5.657, -15.141], [-3.312, 3.364, -15.142], [2.25, 4.506, -14.113], [2.235, 6.693, -12.658], [2.267, 2.326, -12.645], [-0.003, 2.257, -11.022], [0.001, 6.753, -10.98], [-0.008, 0.012, -9.271], [0.001, 4.498, -9.264], [2.248, 4.5, -7.818], [-2.256, 4.501, -7.826], [-2.25, 6.751, -6.324], [2.25, 6.751, -6.324], [0.0, 6.751, -4.631], [0.0, 2.25, -4.631], [0.0, 0.0, -2.94], [0.0, 4.501, -2.94], [2.25, 4.501, -1.47], [-2.25, 4.501, -1.47], [-2.25, 6.751, 0.0], [2.25, 6.751, 0.0], [0.0, 6.751, 1.693], [0.0, 2.25, 1.693], [0.0, 0.0, 3.384], [0.0, 4.501, 3.384], [2.25, 4.501, 4.854], [-2.25, 4.501, 4.854], [-2.25, 6.751, 6.324], [2.25, 6.751, 6.324], [0.011, 7.012, 8.001], [0.015, 2.047, 8.084], [-0.641, 4.541, 9.03], [-3.315, 4.49, 9.943], [-1.804, 7.384, 11.449], [0.467, 5.1, 11.545], [-4.071, 5.115, 12.733], [-1.794, 2.839, 12.785], [-1.89, 5.024, 12.847], [0.51, 7.429, 12.901], [0.376, 2.78, 12.935], [2.774, 5.173, 12.94], [-1.8, 7.346, 15.107], [-1.813, 2.871, 15.088], [-4.036, 5.095, 15.081], [0.439, 5.109, 15.124], [-1.802, 5.106, 14.968], [0.444, 7.353, 14.987], [0.445, 2.852, 15.013], [2.699, 5.106, 15.019], [0.461, 7.366, 17.188], [2.709, 5.116, 17.21], [-1.814, 5.093, 17.186], [0.435, 2.845, 17.206], [-1.806, 7.357, 17.262], [0.448, 5.103, 17.271], [-4.056, 5.107, 17.286], [-1.802, 2.853, 17.296], [0.443, 5.109, 19.529], [-1.794, 7.351, 19.528], [-1.804, 2.859, 19.543], [-4.048, 5.099, 19.539], [-1.805, 5.103, 19.424], [0.449, 2.852, 19.48], [0.449, 7.355, 19.427], [2.697, 5.104, 19.482]]}, "structure_relaxed_in_r2scan": {"lattice_angstrom": [[4.5, 4.501, 0.0], [-4.5, 4.501, 0.0], [-2.752, 1.762, 40.368]], "species": ["C", "C", "C", "C", "Ta", "Ta", "Ta", "Ta", "Ta", "Ta", "C", "C", "Ta", "Ta", "Se", "Se", "Se", "Cd", "Cd", "Te", "Te", "Cd", "Cd", "Se", "Se", "Cd", "Cd", "Te", "Te", "Cd", "Cd", "Se", "Se", "Cd", "Cd", "Te", "Te", "Cd", "Cd", "Se", "Se", "Cd", "Cd", "Te", "Te", "Cd", "Cd", "Se", "Se", "C", "C", "Ta", "Ta", "Ta", "Ta", "Ta", "Ta", "Ta", "Ta", "C", "C", "C", "C", "Ta", "Ta", "Ta", "Ta", "C", "C", "C", "C", "Ta", "Ta", "Ta", "Ta", "C", "C", "C", "C"], "cartesian_positions_angstrom": [[-1.111, 3.372, -18.719], [1.128, 1.136, -18.719], [1.13, 5.636, -18.699], [3.388, 3.374, -18.698], [1.171, 3.415, -18.783], [3.347, 5.592, -18.783], [-1.08, 5.671, -18.761], [1.095, 7.84, -18.762], [1.061, 1.194, -16.648], [-1.046, 3.314, -16.65], [1.102, 3.329, -16.556], [-1.086, 1.181, -16.554], [1.222, 5.513, -16.541], [3.296, 3.499, -16.539], [-1.17, 5.656, -15.185], [-3.312, 3.353, -15.182], [2.261, 4.504, -14.036], [2.198, 6.681, -12.641], [2.305, 2.332, -12.636], [0.001, 2.251, -11.008], [0.002, 6.75, -10.904], [-0.013, 0.033, -9.248], [0.015, 4.466, -9.247], [2.251, 4.501, -7.785], [-2.25, 4.501, -7.805], [-2.25, 6.751, -6.324], [2.25, 6.751, -6.324], [0.0, 6.751, -4.631], [0.0, 2.25, -4.631], [0.0, 0.0, -2.94], [0.0, 4.501, -2.94], [2.25, 4.501, -1.47], [-2.25, 4.501, -1.47], [-2.25, 6.751, 0.0], [2.25, 6.751, 0.0], [0.0, 6.751, 1.693], [0.0, 2.25, 1.693], [0.0, 0.0, 3.384], [0.0, 4.501, 3.384], [2.25, 4.501, 4.854], [-2.25, 4.501, 4.854], [-2.25, 6.751, 6.324], [2.25, 6.751, 6.324], [0.001, 7.006, 7.972], [0.009, 2.051, 8.091], [-0.533, 4.55, 9.119], [-3.234, 4.47, 9.942], [-1.613, 7.42, 11.543], [0.673, 5.132, 11.569], [-3.885, 5.144, 12.761], [-1.61, 2.874, 12.771], [-1.714, 5.041, 12.847], [0.71, 7.46, 12.882], [0.543, 2.8, 12.918], [2.964, 5.218, 12.93], [-1.612, 7.374, 15.049], [-1.633, 2.913, 15.06], [-3.842, 5.125, 15.058], [0.619, 5.146, 15.048], [-1.612, 5.144, 14.972], [0.626, 7.387, 14.984], [0.626, 2.882, 14.999], [2.89, 5.144, 15.009], [0.63, 7.385, 17.181], [2.88, 5.138, 17.197], [-1.613, 5.145, 17.18], [0.63, 2.893, 17.197], [-1.617, 7.39, 17.202], [0.63, 5.141, 17.204], [-3.868, 5.141, 17.241], [-1.618, 2.89, 17.244], [0.639, 5.139, 19.452], [-1.626, 7.393, 19.452], [-1.605, 2.883, 19.472], [-3.882, 5.15, 19.473], [-1.623, 5.136, 19.4], [0.633, 2.891, 19.44], [0.635, 7.397, 19.401], [2.88, 5.141, 19.442]]}}], "notes_on_the_results": {"notes": ["in cell 1 the two interfaces together are rich in the semiconductor's anions, as the search could choose among a face's endings and add atoms; a real contact with fewer to draw on could have another barrier", "at electron barriers under 0.14 eV the Fermi level is inside r²SCAN's own conduction band, whose electrons may hold the barrier up", "the search could add or remove atoms at the chemical potentials given, as if from a reservoir, and the interface energy includes what that gained; had the two crystals been their only source, with pure elements left over or the alloy's proportions shifted, the same cells would give 1.93 J/m², or less if those elements reacted in turn", "along (001) this ordered alloy is a stack of pure planes, and the search tried only three of each face's four endings, so which parent compound's layer meets the contact, and a surplus of up to a plane, may come from that limit or from only a slight preference"]}, "run_times": ["structure search with the learned potential PET-MAD (79 atoms): 660 s on 16 vCPUs (AMD EPYC).", "r²SCAN relaxation in our DFT code (79 atoms): 120 s on 16 vCPUs (AMD EPYC).", "r²SCAN single point in our DFT code (79 atoms): 169 s on 16 vCPUs (AMD EPYC)."]}